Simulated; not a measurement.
{"formula": "Bi2O2(SO4)", "space_group": "C2/c", "property": "lattice thermal conductivity", "of": {"temperature_K": 300}, "method": {"name": "the phonons' Boltzmann equation with three-phonon, four-phonon and isotope scattering, and wave-like tunnelling between branches, on forces from r²SCAN", "program": "The DFT code, phono3py 4.13 and FourPhonon 1.3, with our own scripts for the force constants", "known_error": "In our test of r²SCAN near 300 K on 7 crystals with such strongly damped phonons, it was typically a factor of 1.4 from the measured value, and mostly too low."}, "notes": ["The crystal is taken as perfectly ordered, and any mixing of its elements on one kind of site, as in a solid solution, would usually lower the conductivity, and greatly if their masses differ widely.", "The conductivity is a mean over directions, for the perfect lattice as it is at 0 K, whether or not that survives to this temperature.", "The force constants were fitted to the forces in 78 randomly displaced supercells, with Born charges found by perturbation theory with r²SCAN.", "The strongest bonds set the cubic forces' share, which says little of a loosely held atom.", "The carriers' medians are weighted by the heat that each mode carries, and that of the free path needn't be the product of the other two. These medians follow whichever modes still carry the heat, so more scattering can raise them.", "Branches are counted from the lowest at each wavevector.", "The phonons' mesh has 462 wavevectors, and a listed mode's share of the heat is that of all its equivalent wavevectors together. The modes nearest Γ also stand for the longer waves that the mesh misses, so their shares, and those of the lowest frequencies, depend on the mesh. The four-phonon rates are sampled at random, so the lifetime and share of a mode that is scattered mostly that way can be far off.", "Tunnelling between branches is in the conductivity, and is left out of the shares of the heat and of the medians.", "The grains' walls are taken to scatter every phonon. The values by axis within one grain have the bulk crystal's tunnelling.", "Wavevectors q are in the reciprocal axes of the conventional cell.", "The vibrations are calculated without spin–orbit coupling, which can shift them with such heavy atoms.", "The remaining notes are on the crystal's structure and ground state.", "With spin–orbit coupling a gap in r²SCAN is usually too narrow, so it needn't be nearer the real one than the gap without."], "caution": "Some of these results are doubtful; see the notes after them.", "values": {"conductivity_W_per_m_K": 1.3, "conductivity_by_axis_W_per_m_K": {"a": 0.95, "b": 1.2, "c": 1.7}, "principal_conductivities_W_per_m_K": [0.88, 1.2, 1.7], "isotopically_pure_conductivity_W_per_m_K": 1.3, "conductivity_in_100_nm_grains_W_per_m_K": 1.2, "conductivity_by_axis_within_one_100_nm_grain_W_per_m_K": {"a": 0.88, "b": 1.2, "c": 1.6}, "frequency_below_which_heat_is_carried_in_100_nm_grains_cm-1": {"50%": 73, "90%": 419}, "percent_of_heat_by_the_lowest_three_branches_in_100_nm_grains": 45, "lattice_thermal_diffusivity_mm2_per_s": 0.55, "isochoric_heat_capacity_MJ_per_m3_K": 2.33, "heat_carriers": {"median_free_path_nm": 2.1, "median_speed_km_per_s": 1.8, "median_lifetime_ps": 1.9, "percent_of_heat_capacity_that_carries_half_the_heat": 3.0}, "frequency_below_which_heat_is_carried_cm-1": {"50%": 56, "90%": 406}, "percent_of_heat_by_frequency_cm-1": {"0 to 50": 47, "50 to 100": 15, "100 to 150": 10, "150 to 200": 5, "200 to 250": 5, "250 to 300": 4, "300 to 350": 2, "350 to 400": 1, "400 to 450": 4, "450 to 500": 2, "over 500": 4}, "percent_of_heat_by_branch": {"1": 17, "2": 21, "3": 13, "4": 2, "5": 2, "6": 2, "7 to 54": 44}, "modes_that_carry_the_most_heat": [{"branch": 3, "at": "q = (0, 0, 1/7)", "equivalent_wavevectors": 2, "frequency_cm-1": 28, "speed_km_per_s": 4.4, "lifetime_ps": 10, "percent_of_heat": 2.7}, {"branch": 3, "at": "q = (1/3, 0, 0)", "equivalent_wavevectors": 2, "frequency_cm-1": 35, "speed_km_per_s": 4.0, "lifetime_ps": 7.3, "percent_of_heat": 2.2}, {"branch": 2, "at": "q = (0, 0, 1/7)", "equivalent_wavevectors": 2, "frequency_cm-1": 15, "speed_km_per_s": 2.5, "lifetime_ps": 26, "percent_of_heat": 2.2}, {"branch": 2, "at": "q = (0, 1/11, 0)", "equivalent_wavevectors": 2, "frequency_cm-1": 20, "speed_km_per_s": 2.6, "lifetime_ps": 17, "percent_of_heat": 1.9}, {"branch": 1, "at": "q = (1/3, 0, −1/7)", "equivalent_wavevectors": 2, "frequency_cm-1": 19, "speed_km_per_s": 2.1, "lifetime_ps": 23, "percent_of_heat": 1.8}, {"branch": 3, "at": "q = (0, 1/11, 1/7)", "equivalent_wavevectors": 4, "frequency_cm-1": 41, "speed_km_per_s": 3.8, "lifetime_ps": 4.1, "percent_of_heat": 1.7}, {"branch": 2, "at": "q = (1/3, 1/11, −1/7)", "equivalent_wavevectors": 4, "frequency_cm-1": 26, "speed_km_per_s": 2.1, "lifetime_ps": 13, "percent_of_heat": 1.7}, {"branch": 1, "at": "q = (0, 1/11, 1/7)", "equivalent_wavevectors": 4, "frequency_cm-1": 19, "speed_km_per_s": 2.0, "lifetime_ps": 11, "percent_of_heat": 1.3}], "heat_capacity_weighted_anharmonic_linewidth_percent_of_frequency": 6.9, "cubic_forces_at_classical_thermal_displacements_percent_of_harmonic": 13, "four_phonon_percent_of_heat_carrying_phonons_scattering": 18, "tunnelling_percent_of_conductivity": 36}, "structure": {"cell": {"a": 14.227, "b": 4.229, "c": 8.191, "beta": 106.66}, "sites": [["Bi", "8f", 0.1678, -0.0115, 0.0833], ["S", "4e", 0, 0.4499, 0.25], ["O", "8f", 0.0084, 0.246, 0.4006], ["O", "8f", 0.09, 0.3561, 0.7826], ["O", "8f", 0.248, 0.4735, 0.622]], "relaxed_in": "r²SCAN", "starting_structure": "a calculated one from the Open Quantum Materials Database"}, "ground_state": {"method": "r²SCAN", "program": "dft", "energy_above_hull_meV_per_atom": 0, "magnetic_order": "none"}, "notes_on_the_results": {"notes": ["The direction of the lowest principal value lies 1° from the normal to b and c.", "The conductivity would be 15% higher without four-phonon scattering, and unchanged in the relaxation-time approximation.", "Our own correction for the longest sound waves, which phono3py's mesh samples poorly, gives 7% of the conductivity.", "Tunnelling isn't calculated again for the mean values without four-phonon scattering, with one isotope of each element and in grains, but is held at 0.46 W/(m K).", "By the fitted force constants, the lowest optical mode at Γ is 64 cm⁻¹, with 100% of its kinetic energy on Bi; and the lowest mode of the waves that double the cell, at the zone-boundary point q = (1, 0, 0), is 32 cm⁻¹, moving the atoms mostly along c, with 97% of its kinetic energy on Bi. Under 40 cm⁻¹ the fit can be off by tens of cm⁻¹, and can hide a weak instability.", "At 300 K its phonons are strongly damped. Heat then also shifts their frequencies, which is left out, and can change the value by a third or more.", "A separate calculation of its harmonic spectrum, by frozen waves, found no imaginary mode at its own wavevectors.", "The remaining notes are on the crystal's structure and ground state.", "Without spin–orbit coupling, a wide gap in r²SCAN of an oxide of Bi is typically within about 10% of the measured edge of absorption."]}, "run_times": {"this_property": ["Drawing of randomly displaced supercells: 2 s on 4 vCPUs (AMD EPYC).", "r²SCAN single point, 72 runs: from 7 s (54 atoms, 2×2×2 k-mesh) to 21 s (90 atoms, 2×2×2 k-mesh) on 16 vCPUs (AMD EPYC), summing to 14 min.", "r²SCAN single point, 10 runs: from 21 s to 25 s (both of those: 54 atoms, 6 k-points) on 4 vCPUs (AMD EPYC), summing to 3.8 min.", "r²SCAN DFPT permittivity and Born charges with their ground state (18 atoms, 36 k-points, further k-points of its own for the field's response): 16 s on 16 vCPUs (AMD EPYC).", "phono3py and FourPhonon, phonon Boltzmann transport with three-phonon scattering and randomly sampled four-phonon processes, after a fit of force constants to given forces (18 atoms, 462 three-phonon q-points): 7.0 min on 16 vCPUs (Intel Xeon).", "Together these used 6.0 vCPU-hours."]}}